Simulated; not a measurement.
{"material": "amorphous Al₀.₈B₀.₂O₁.₅ on GaN", "family": "amorphous insulators on GaN and silicon carbide", "design": {"channel": "GaN", "host": "Al", "guest": "B", "share": 0.2, "nitrogen": 0}, "what": "one periodic stack of amorphous Al₀.₈B₀.₂O₁.₅ and GaN(0001), with two interfaces", "formula": "Al40Ga120B10H18N120O84", "method": "Quenched from the melt with the learned potential PET-MAD, and partly relaxed in r²SCAN with the channel's inner planes held. The barriers use this stack's line-up, HSE06 edges for the channel, and dielectric-dependent PBE0 edges for the vibrating glass. The channel is two mirrored halves, whose backs are capped with hydrogen and face each other across a gap.", "check_against_measurements": {"summary": "Barriers for holes were compared with 18 photoemission values from three groups, mostly of simple oxides on GaN. A change of insulator within one group's values was 0.63 eV off, against 1.03 eV for predicting no change, but among the metal oxides alone it was hardly better than predicting no change. Barriers for electrons failed the same check (1.6 eV off, no better than no change), and oxynitrides, the interface's own dipole and the other properties are unchecked.", "properties": {"barrier for holes": {"bar": "missed, with an error in a change of 0.63 eV, where 0.5 was allowed and predicting no change gives 1.03", "least_change_taken_as_resolved": "0.65 eV"}}, "failed": {"barrier for electrons": "an error in a change of 1.63 eV, against a bar of 0.50 and 1.60 for predicting no change"}}, "known_limit": "Against 12 measured cases on GaN and SiC, ten of this method's conduction edges were within about 0.8 eV, as often high as low. MgO's was about 3 eV too low, and that of an oxide of Al and Ti 1.5 eV too high. So a change in the barrier for electrons between insulators was no better than predicting none.", "caveats": ["By our own rule, a cell is partly crystallised if its cations' strongest Bragg peak is over half a perfect crystal's. Glassy ones have 0.15 to 0.4 of it, and some lie between.", "The hybrid's gaps of these glasses can miss those of real films by about 2 eV either way. Silica's is 9.9 eV against a measured 8.9 (Afanas'ev and Stesmans, 2000), and MgO's barriers on GaN are 2.3 eV for holes and 0.1 for electrons, against a measured 1.2 and 2.8 (Supardan and colleagues, 2019)."], "against_photoemission": "This very pair wasn't compared. In the check's Al₂O₃ on GaN, the insulator's conduction edge over the channel's valence edge is 0.13 eV above the median of 3 series of measurements (whose values span 0.8 eV), and the barrier for holes is within 0.1 eV of the median of 2 series of measurements (whose values span 0.8 eV). This design may miss by another amount.", "quench_ps": 13.8, "partly_crystallised": false, "strongest_bragg_peak_of_the_cations": 0.176, "barriers_ev": {"electrons": 3.211, "holes": 1.317}, "r2scan_gap_at_one_k_point_ev": 1.658, "largest_force_left_ev_angstrom": 0.066, "structure_from_learned_potential": {"lattice_angstrom": [[9.567, 5.524, 0.0], [-9.567, 5.524, 0.0], [0.0, 0.0, 45.903]], "sites_fractional": [["Ga", 0.9962, 0.5016, 0.6144], ["Ga", 0.165, 0.8398, 0.6132], ["Ga", 0.9982, 0.0048, 0.6107], ["Ga", 0.1638, 0.3347, 0.6098], ["Ga", 0.3317, 0.6697, 0.6125], ["Ga", 0.3358, 0.1653, 0.6099], ["Ga", 0.4956, 0.4973, 0.6089], ["Ga", 0.6665, 0.8431, 0.6133], ["Ga", 0.5061, 0.0069, 0.6104], ["Ga", 0.6706, 0.3426, 0.6068], ["Ga", 0.8385, 0.6823, 0.6158], ["Ga", 0.8329, 0.1709, 0.6082], ["N", 0.1632, 0.6691, 0.6], ["N", 0.3345, 0.9975, 0.5969], ["N", 0.1692, 0.1692, 0.5975], ["N", 0.3305, 0.5028, 0.5967], ["N", 0.4991, 0.8348, 0.5982], ["N", 0.4997, 0.334, 0.595], ["N", 0.6657, 0.6718, 0.6005], ["N", 0.8313, 0.0021, 0.5966], ["N", 0.6674, 0.1726, 0.5952], ["N", 0.8379, 0.5153, 0.598], ["N", 0.0003, 0.8391, 0.5975], ["N", 0.0002, 0.3384, 0.5968], ["Ga", 0.1658, 0.6669, 0.5561], ["Ga", 0.333, 0.9987, 0.5547], ["Ga", 0.1672, 0.1668, 0.5546], ["Ga", 0.3327, 0.5005, 0.5544], ["Ga", 0.4998, 0.8329, 0.5552], ["Ga", 0.4996, 0.3329, 0.5534], ["Ga", 0.668, 0.6681, 0.5559], ["Ga", 0.8328, 0.9996, 0.5543], ["Ga", 0.6663, 0.1668, 0.5534], ["Ga", 0.8358, 0.504, 0.5552], ["Ga", 0.0, 0.8333, 0.5552], ["Ga", 0.0002, 0.3349, 0.5545], ["N", 0.0, 0.5, 0.5407], ["N", 0.1667, 0.8333, 0.5407], ["N", 0.0, 0.0, 0.5407], ["N", 0.1667, 0.3333, 0.5407], ["N", 0.3333, 0.6667, 0.5407], ["N", 0.3333, 0.1667, 0.5407], ["N", 0.5, 0.5, 0.5407], ["N", 0.6667, 0.8333, 0.5407], ["N", 0.5, 0.0, 0.5407], ["N", 0.6667, 0.3333, 0.5407], ["N", 0.8333, 0.6667, 0.5407], ["N", 0.8333, 0.1667, 0.5407], ["Ga", 0.0, 0.5, 0.4981], ["Ga", 0.1667, 0.8333, 0.4981], ["Ga", 0.0, 0.0, 0.4981], ["Ga", 0.1667, 0.3333, 0.4981], ["Ga", 0.3333, 0.6667, 0.4981], ["Ga", 0.3333, 0.1667, 0.4981], ["Ga", 0.5, 0.5, 0.4981], ["Ga", 0.6667, 0.8333, 0.4981], ["Ga", 0.5, 0.0, 0.4981], ["Ga", 0.6667, 0.3333, 0.4981], ["Ga", 0.8333, 0.6667, 0.4981], ["Ga", 0.8333, 0.1667, 0.4981], ["N", 0.1667, 0.6667, 0.4841], ["N", 0.3333, 1.0, 0.4841], ["N", 0.1667, 0.1667, 0.4841], ["N", 0.3333, 0.5, 0.4841], ["N", 0.5, 0.8333, 0.4841], ["N", 0.5, 0.3333, 0.4841], ["N", 0.6667, 0.6667, 0.4841], ["N", 0.8333, 1.0, 0.4841], ["N", 0.6667, 0.1667, 0.4841], ["N", 0.8333, 0.5, 0.4841], ["N", 0.0, 0.8333, 0.4841], ["N", 1.0, 0.3333, 0.4841], ["Ga", 0.1667, 0.6667, 0.4415], ["Ga", 0.3333, 1.0, 0.4415], ["Ga", 0.1667, 0.1667, 0.4415], ["Ga", 0.3333, 0.5, 0.4415], ["Ga", 0.5, 0.8333, 0.4415], ["Ga", 0.5, 0.3333, 0.4415], ["Ga", 0.6667, 0.6667, 0.4415], ["Ga", 0.8333, 1.0, 0.4415], ["Ga", 0.6667, 0.1667, 0.4415], ["Ga", 0.8333, 0.5, 0.4415], ["Ga", 0.0, 0.8333, 0.4415], ["Ga", 1.0, 0.3333, 0.4415], ["N", 0.0, 0.5, 0.4276], ["N", 0.1667, 0.8333, 0.4276], ["N", 0.0, 0.0, 0.4276], ["N", 0.1667, 0.3333, 0.4276], ["N", 0.3333, 0.6667, 0.4276], ["N", 0.3333, 0.1667, 0.4276], ["N", 0.5, 0.5, 0.4276], ["N", 0.6667, 0.8333, 0.4276], ["N", 0.5, 0.0, 0.4276], ["N", 0.6667, 0.3333, 0.4276], ["N", 0.8333, 0.6667, 0.4276], ["N", 0.8333, 0.1667, 0.4276], ["Ga", 0.0, 0.5, 0.3849], ["Ga", 0.1667, 0.8333, 0.3849], ["Ga", 0.0, 0.0, 0.3849], ["Ga", 0.1667, 0.3333, 0.3849], ["Ga", 0.3333, 0.6667, 0.3849], ["Ga", 0.3333, 0.1667, 0.3849], ["Ga", 0.5, 0.5, 0.3849], ["Ga", 0.6667, 0.8333, 0.3849], ["Ga", 0.5, 0.0, 0.3849], ["Ga", 0.6667, 0.3333, 0.3849], ["Ga", 0.8333, 0.6667, 0.3849], ["Ga", 0.8333, 0.1667, 0.3849], ["N", 0.1667, 0.6667, 0.371], ["N", 0.3333, 1.0, 0.371], ["N", 0.1667, 0.1667, 0.371], ["N", 0.3333, 0.5, 0.371], ["N", 0.5, 0.8333, 0.371], ["N", 0.5, 0.3333, 0.371], ["N", 0.6667, 0.6667, 0.371], ["N", 0.8333, 1.0, 0.371], ["N", 0.6667, 0.1667, 0.371], ["N", 0.8333, 0.5, 0.371], ["N", 0.0, 0.8333, 0.371], ["N", 1.0, 0.3333, 0.371], ["H", 0.3333, 1.0, 0.3488], ["H", 0.1667, 0.1667, 0.3488], ["H", 0.3333, 0.5, 0.3488], ["H", 0.5, 0.8333, 0.3488], ["H", 0.6667, 0.6667, 0.3488], ["H", 0.6667, 0.1667, 0.3488], ["H", 0.8333, 0.5, 0.3488], ["H", 0.0, 0.8333, 0.3488], ["H", 1.0, 0.3333, 0.3488], ["Ga", 0.0058, 0.4946, 0.9978], ["Ga", 0.167, 0.8265, 0.9982], ["Ga", 0.0067, 0.9964, 0.0017], ["Ga", 0.1727, 0.3282, 0.0], ["Ga", 0.3303, 0.6548, 0.9969], ["Ga", 0.3367, 0.1621, 0.0033], ["Ga", 0.512, 0.4976, 0.9983], ["Ga", 0.673, 0.8346, 0.001], ["Ga", 0.5006, 0.9927, 0.9972], ["Ga", 0.6749, 0.328, 0.0035], ["Ga", 0.8399, 0.6674, 0.0003], ["Ga", 0.8375, 0.1588, 0.0048], ["N", 0.1677, 0.6603, 0.0132], ["N", 0.3363, 0.9937, 0.0132], ["N", 0.1709, 0.1643, 0.0153], ["N", 0.3427, 0.4938, 0.0126], ["N", 0.4983, 0.8253, 0.012], ["N", 0.5076, 0.3311, 0.0146], ["N", 0.6704, 0.6654, 0.0134], ["N", 0.8413, 0.9961, 0.0163], ["N", 0.6668, 0.1567, 0.0149], ["N", 0.8411, 0.4988, 0.0132], ["N", 0.0036, 0.8301, 0.0152], ["N", 0.0059, 0.3303, 0.0142], ["Ga", 0.1669, 0.6659, 0.0556], ["Ga", 0.3335, 0.9978, 0.0561], ["Ga", 0.1665, 0.1666, 0.0573], ["Ga", 0.3351, 0.4998, 0.0556], ["Ga", 0.4988, 0.8319, 0.0554], ["Ga", 0.5008, 0.3341, 0.057], ["Ga", 0.6669, 0.6662, 0.0562], ["Ga", 0.8345, 0.9988, 0.0579], ["Ga", 0.6652, 0.1641, 0.0573], ["Ga", 0.8358, 0.501, 0.0564], ["Ga", 0.0009, 0.8331, 0.0568], ["Ga", 0.0018, 0.3345, 0.0568], ["N", 0.0, 0.5, 0.0705], ["N", 0.1667, 0.8333, 0.0705], ["N", 0.0, 0.0, 0.0705], ["N", 0.1667, 0.3333, 0.0705], ["N", 0.3333, 0.6667, 0.0705], ["N", 0.3333, 0.1667, 0.0705], ["N", 0.5, 0.5, 0.0705], ["N", 0.6667, 0.8333, 0.0705], ["N", 0.5, 0.0, 0.0705], ["N", 0.6667, 0.3333, 0.0705], ["N", 0.8333, 0.6667, 0.0705], ["N", 0.8333, 0.1667, 0.0705], ["Ga", 0.0, 0.5, 0.1132], ["Ga", 0.1667, 0.8333, 0.1132], ["Ga", 0.0, 0.0, 0.1132], ["Ga", 0.1667, 0.3333, 0.1132], ["Ga", 0.3333, 0.6667, 0.1132], ["Ga", 0.3333, 0.1667, 0.1132], ["Ga", 0.5, 0.5, 0.1132], ["Ga", 0.6667, 0.8333, 0.1132], ["Ga", 0.5, 0.0, 0.1132], ["Ga", 0.6667, 0.3333, 0.1132], ["Ga", 0.8333, 0.6667, 0.1132], ["Ga", 0.8333, 0.1667, 0.1132], ["N", 0.1667, 0.6667, 0.1271], ["N", 0.3333, 1.0, 0.1271], ["N", 0.1667, 0.1667, 0.1271], ["N", 0.3333, 0.5, 0.1271], ["N", 0.5, 0.8333, 0.1271], ["N", 0.5, 0.3333, 0.1271], ["N", 0.6667, 0.6667, 0.1271], ["N", 0.8333, 1.0, 0.1271], ["N", 0.6667, 0.1667, 0.1271], ["N", 0.8333, 0.5, 0.1271], ["N", 0.0, 0.8333, 0.1271], ["N", 1.0, 0.3333, 0.1271], ["Ga", 0.1667, 0.6667, 0.1697], ["Ga", 0.3333, 1.0, 0.1697], ["Ga", 0.1667, 0.1667, 0.1697], ["Ga", 0.3333, 0.5, 0.1697], ["Ga", 0.5, 0.8333, 0.1697], ["Ga", 0.5, 0.3333, 0.1697], ["Ga", 0.6667, 0.6667, 0.1697], ["Ga", 0.8333, 1.0, 0.1697], ["Ga", 0.6667, 0.1667, 0.1697], ["Ga", 0.8333, 0.5, 0.1697], ["Ga", 0.0, 0.8333, 0.1697], ["Ga", 1.0, 0.3333, 0.1697], ["N", 0.0, 0.5, 0.1837], ["N", 0.1667, 0.8333, 0.1837], ["N", 0.0, 0.0, 0.1837], ["N", 0.1667, 0.3333, 0.1837], ["N", 0.3333, 0.6667, 0.1837], ["N", 0.3333, 0.1667, 0.1837], ["N", 0.5, 0.5, 0.1837], ["N", 0.6667, 0.8333, 0.1837], ["N", 0.5, 0.0, 0.1837], ["N", 0.6667, 0.3333, 0.1837], ["N", 0.8333, 0.6667, 0.1837], ["N", 0.8333, 0.1667, 0.1837], ["Ga", 0.0, 0.5, 0.2263], ["Ga", 0.1667, 0.8333, 0.2263], ["Ga", 0.0, 0.0, 0.2263], ["Ga", 0.1667, 0.3333, 0.2263], ["Ga", 0.3333, 0.6667, 0.2263], ["Ga", 0.3333, 0.1667, 0.2263], ["Ga", 0.5, 0.5, 0.2263], ["Ga", 0.6667, 0.8333, 0.2263], ["Ga", 0.5, 0.0, 0.2263], ["Ga", 0.6667, 0.3333, 0.2263], ["Ga", 0.8333, 0.6667, 0.2263], ["Ga", 0.8333, 0.1667, 0.2263], ["N", 0.1667, 0.6667, 0.2403], ["N", 0.3333, 1.0, 0.2403], ["N", 0.1667, 0.1667, 0.2403], ["N", 0.3333, 0.5, 0.2403], ["N", 0.5, 0.8333, 0.2403], ["N", 0.5, 0.3333, 0.2403], ["N", 0.6667, 0.6667, 0.2403], ["N", 0.8333, 1.0, 0.2403], ["N", 0.6667, 0.1667, 0.2403], ["N", 0.8333, 0.5, 0.2403], ["N", 0.0, 0.8333, 0.2403], ["N", 1.0, 0.3333, 0.2403], ["H", 0.3333, 1.0, 0.2625], ["H", 0.1667, 0.1667, 0.2625], ["H", 0.3333, 0.5, 0.2625], ["H", 0.5, 0.8333, 0.2625], ["H", 0.6667, 0.6667, 0.2625], ["H", 0.6667, 0.1667, 0.2625], ["H", 0.8333, 0.5, 0.2625], ["H", 0.0, 0.8333, 0.2625], ["H", 1.0, 0.3333, 0.2625], ["B", 0.6848, 0.8884, 0.7215], ["O", 0.1372, 0.8117, 0.96], ["Al", 0.4187, 0.5796, 0.8206], ["O", 0.5451, 0.6538, 0.8465], ["B", 0.1525, 0.815, 0.7903], ["Al", 0.0562, 0.9418, 0.6734], ["O", 0.8641, 0.2303, 0.7446], ["O", 0.2443, 0.7941, 0.7361], ["O", 0.9866, 0.469, 0.8785], ["O", 0.4446, 0.4248, 0.6465], ["O", 0.5821, 0.5244, 0.7423], ["O", 0.4042, 0.2353, 0.849], ["O", 0.7473, 0.4409, 0.7874], ["Al", 0.0448, 0.1828, 0.6723], ["O", 0.6726, 0.3559, 0.6474], ["O", 0.2984, 0.348, 0.7575], ["Al", 0.9287, 0.8841, 0.7335], ["O", 0.5371, 0.1487, 0.8239], ["O", 0.712, 0.942, 0.8162], ["Al", 0.8924, 0.5455, 0.8095], ["O", 0.9008, 0.6296, 0.8426], ["Al", 0.7154, 0.6011, 0.9343], ["O", 0.7537, 0.9196, 0.8742], ["Al", 0.8755, 0.3279, 0.8522], ["O", 0.292, 0.1187, 0.7392], ["Al", 0.1503, 0.4508, 0.9428], ["O", 0.3361, 0.417, 0.7014], ["O", 0.0847, 0.3606, 0.7865], ["B", 0.4682, 0.966, 0.9293], ["O", 0.3027, 0.6352, 0.8148], ["O", 0.8181, 0.138, 0.9637], ["O", 0.5128, 0.9944, 0.957], ["B", 0.0794, 0.4158, 0.8807], ["O", 0.0445, 0.0065, 0.9615], ["O", 0.1203, 0.8918, 0.7703], ["O", 0.6675, 0.6959, 0.9137], ["O", 0.3493, 0.9562, 0.9175], ["O", 0.7572, 0.1478, 0.8577], ["O", 0.7569, 0.2267, 0.912], ["O", 0.3063, 0.8031, 0.6559], ["O", 0.049, 0.8703, 0.7096], ["O", 0.7041, 0.2184, 0.6923], ["O", 0.5225, 0.592, 0.7886], ["Al", 0.4064, 0.8955, 0.8768], ["Al", 0.3501, 0.1048, 0.9012], ["O", 0.0677, 0.676, 0.7978], ["O", 0.9214, 0.1824, 0.6969], ["Al", 0.1987, 0.4329, 0.7574], ["O", 0.9805, 0.4252, 0.9577], ["O", 0.989, 0.0317, 0.6505], ["Al", 0.1836, 0.1623, 0.9452], ["O", 0.5691, 0.4805, 0.9586], ["B", 0.9606, 0.2397, 0.7237], ["Al", 0.8135, 0.2836, 0.9474], ["Al", 0.3518, 0.9829, 0.6637], ["O", 0.6744, 0.3054, 0.9625], ["Al", 0.0624, 0.0048, 0.786], ["B", 0.7837, 0.0088, 0.9501], ["O", 0.5462, 0.9496, 0.9061], ["Al", 0.6763, 0.042, 0.6702], ["O", 0.5284, 0.0272, 0.6509], ["Al", 0.6292, 0.8278, 0.8474], ["O", 0.2495, 0.7644, 0.8645], ["O", 0.7108, 0.1642, 0.7922], ["O", 0.8506, 0.6931, 0.9605], ["O", 0.7977, 0.8807, 0.7073], ["Al", 0.509, 0.3174, 0.6612], ["Al", 0.8717, 0.5484, 0.8751], ["B", 0.855, 0.0038, 0.8126], ["Al", 0.3222, 0.456, 0.6662], ["O", 0.5784, 0.1888, 0.747], ["O", 0.7214, 0.8853, 0.9632], ["Al", 0.679, 0.3241, 0.8983], ["O", 0.3064, 0.3959, 0.8224], ["O", 0.269, 0.8836, 0.8066], ["Al", 0.6174, 0.2634, 0.7879], ["Al", 0.4687, 0.431, 0.7707], ["O", 0.8312, 0.7646, 0.7591], ["Al", 0.1884, 0.2004, 0.7308], ["O", 0.4285, 0.067, 0.8704], ["O", 0.1365, 0.1241, 0.6939], ["O", 0.0605, 0.3318, 0.856], ["O", 0.9522, 0.8375, 0.91], ["O", 0.6777, 0.8822, 0.6544], ["B", 0.3176, 0.7063, 0.671], ["Al", 0.7348, 0.7762, 0.6733], ["B", 0.2743, 0.6957, 0.7282], ["O", 0.7745, 0.5052, 0.9105], ["Al", 0.2359, 0.7333, 0.8273], ["O", 0.7392, 0.3715, 0.8634], ["O", 0.5176, 0.3267, 0.6993], ["Al", 0.1165, 0.2889, 0.8198], ["O", 0.2657, 0.5997, 0.7472], ["O", 0.8219, 0.0187, 0.9214], ["O", 0.6535, 0.9869, 0.7098], ["O", 0.8134, 0.1773, 0.6479], ["O", 0.3479, 0.198, 0.9634], ["O", 0.9143, 0.3951, 0.8171], ["Al", 0.3422, 0.2601, 0.817], ["Al", 0.8058, 0.8532, 0.9035], ["Al", 0.8049, 0.3259, 0.6633], ["O", 0.03, 0.0538, 0.7505], ["O", 0.9155, 0.9274, 0.8085], ["O", 0.6188, 0.8124, 0.7443], ["O", 0.9602, 0.4696, 0.6531], ["O", 0.1595, 0.3027, 0.9587], ["O", 0.5118, 0.257, 0.9135], ["Al", 0.6427, 0.0617, 0.8261], ["O", 0.157, 0.3308, 0.6511], ["Al", 0.6962, 0.1559, 0.7275], ["O", 0.3822, 0.1549, 0.6486], ["Al", 0.8959, 0.2698, 0.7891], ["B", 0.4591, 0.152, 0.8463], ["Al", 0.5138, 0.4858, 0.7078], ["Al", 0.2126, 0.9294, 0.7304], ["Al", 0.4515, 0.174, 0.7211], ["O", 0.1453, 0.4228, 0.9055], ["O", 0.469, 0.2952, 0.7899], ["O", 0.2184, 0.1341, 0.9106], ["O", 0.0981, 0.3096, 0.7295], ["Al", 0.7282, 0.0561, 0.8922], ["O", 0.3655, 0.0156, 0.7011], ["O", 0.3147, 0.6824, 0.6996], ["Al", 0.5186, 0.3055, 0.9501], ["O", 0.1674, 0.1505, 0.8082], ["O", 0.1687, 0.9164, 0.6505], ["O", 0.2767, 0.5955, 0.9603], ["Al", 0.0105, 0.8387, 0.9447], ["O", 0.6033, 0.6204, 0.6843], ["O", 0.9289, 0.15, 0.812], ["O", 0.867, 0.7632, 0.6543], ["O", 0.5244, 0.9103, 0.8483], ["Al", 0.6547, 0.6904, 0.7618], ["O", 0.3384, 0.6148, 0.6524]]}, "structure_after_r2scan": {"lattice_angstrom": [[9.567, 5.524, 0.0], [-9.567, 5.524, 0.0], [0.0, 0.0, 45.903]], "sites_fractional": [["Ga", 0.9948, 0.5021, 0.6141], ["Ga", 0.1631, 0.8411, 0.614], ["Ga", 0.9961, 0.0023, 0.6116], ["Ga", 0.1628, 0.3353, 0.6099], ["Ga", 0.3301, 0.6692, 0.6123], ["Ga", 0.3348, 0.1662, 0.6101], ["Ga", 0.4937, 0.4984, 0.6087], ["Ga", 0.6656, 0.8425, 0.613], ["Ga", 0.5045, 0.0062, 0.6104], ["Ga", 0.6691, 0.3417, 0.6067], ["Ga", 0.8303, 0.6771, 0.6144], ["Ga", 0.8328, 0.1709, 0.6086], ["N", 0.1626, 0.6707, 0.6], ["N", 0.3334, 0.9984, 0.5972], ["N", 0.1672, 0.1685, 0.5979], ["N", 0.3286, 0.5028, 0.5966], ["N", 0.4974, 0.8347, 0.5982], ["N", 0.4984, 0.3347, 0.5951], ["N", 0.6605, 0.6711, 0.5987], ["N", 0.8312, 0.0026, 0.5968], ["N", 0.6672, 0.172, 0.5955], ["N", 0.8357, 0.5133, 0.5973], ["N", 0.9982, 0.8377, 0.5978], ["N", 0.999, 0.3383, 0.5967], ["Ga", 0.1655, 0.6673, 0.5562], ["Ga", 0.3329, 0.9988, 0.5549], ["Ga", 0.1666, 0.1666, 0.5549], ["Ga", 0.3325, 0.5005, 0.5544], ["Ga", 0.4998, 0.833, 0.5552], ["Ga", 0.4994, 0.3331, 0.5535], ["Ga", 0.667, 0.6679, 0.5555], ["Ga", 0.833, 0.9997, 0.5545], ["Ga", 0.6664, 0.1668, 0.5536], ["Ga", 0.8354, 0.5037, 0.555], ["Ga", 0.9998, 0.8334, 0.5555], ["Ga", 0.0001, 0.3348, 0.5545], ["N", 0.0, 0.5, 0.5407], ["N", 0.1667, 0.8333, 0.5407], ["N", 0.0, 0.0, 0.5407], ["N", 0.1667, 0.3333, 0.5407], ["N", 0.3333, 0.6667, 0.5407], ["N", 0.3333, 0.1667, 0.5407], ["N", 0.5, 0.5, 0.5407], ["N", 0.6667, 0.8333, 0.5407], ["N", 0.5, 0.0, 0.5407], ["N", 0.6667, 0.3333, 0.5407], ["N", 0.8333, 0.6667, 0.5407], ["N", 0.8333, 0.1667, 0.5407], ["Ga", 0.0, 0.5, 0.4981], ["Ga", 0.1667, 0.8333, 0.4981], ["Ga", 0.0, 0.0, 0.4981], ["Ga", 0.1667, 0.3333, 0.4981], ["Ga", 0.3333, 0.6667, 0.4981], ["Ga", 0.3333, 0.1667, 0.4981], ["Ga", 0.5, 0.5, 0.4981], ["Ga", 0.6667, 0.8333, 0.4981], ["Ga", 0.5, 0.0, 0.4981], ["Ga", 0.6667, 0.3333, 0.4981], ["Ga", 0.8333, 0.6667, 0.4981], ["Ga", 0.8333, 0.1667, 0.4981], ["N", 0.1667, 0.6667, 0.4841], ["N", 0.3333, 1.0, 0.4841], ["N", 0.1667, 0.1667, 0.4841], ["N", 0.3333, 0.5, 0.4841], ["N", 0.5, 0.8333, 0.4841], ["N", 0.5, 0.3333, 0.4841], ["N", 0.6667, 0.6667, 0.4841], ["N", 0.8333, 1.0, 0.4841], ["N", 0.6667, 0.1667, 0.4841], ["N", 0.8333, 0.5, 0.4841], ["N", 0.0, 0.8333, 0.4841], ["N", 1.0, 0.3333, 0.4841], ["Ga", 0.1667, 0.6667, 0.4415], ["Ga", 0.3333, 1.0, 0.4415], ["Ga", 0.1667, 0.1667, 0.4415], ["Ga", 0.3333, 0.5, 0.4415], ["Ga", 0.5, 0.8333, 0.4415], ["Ga", 0.5, 0.3333, 0.4415], ["Ga", 0.6667, 0.6667, 0.4415], ["Ga", 0.8333, 1.0, 0.4415], ["Ga", 0.6667, 0.1667, 0.4415], ["Ga", 0.8333, 0.5, 0.4415], ["Ga", 0.0, 0.8333, 0.4415], ["Ga", 1.0, 0.3333, 0.4415], ["N", 0.0, 0.5, 0.4276], ["N", 0.1667, 0.8333, 0.4276], ["N", 0.0, 0.0, 0.4276], ["N", 0.1667, 0.3333, 0.4276], ["N", 0.3333, 0.6667, 0.4276], ["N", 0.3333, 0.1667, 0.4276], ["N", 0.5, 0.5, 0.4276], ["N", 0.6667, 0.8333, 0.4276], ["N", 0.5, 0.0, 0.4276], ["N", 0.6667, 0.3333, 0.4276], ["N", 0.8333, 0.6667, 0.4276], ["N", 0.8333, 0.1667, 0.4276], ["Ga", 0.0, 0.5, 0.3849], ["Ga", 0.1667, 0.8333, 0.3849], ["Ga", 0.0, 0.0, 0.3849], ["Ga", 0.1667, 0.3333, 0.3849], ["Ga", 0.3333, 0.6667, 0.3849], ["Ga", 0.3333, 0.1667, 0.3849], ["Ga", 0.5, 0.5, 0.3849], ["Ga", 0.6667, 0.8333, 0.3849], ["Ga", 0.5, 0.0, 0.3849], ["Ga", 0.6667, 0.3333, 0.3849], ["Ga", 0.8333, 0.6667, 0.3849], ["Ga", 0.8333, 0.1667, 0.3849], ["N", 0.1667, 0.6667, 0.371], ["N", 0.3333, 1.0, 0.371], ["N", 0.1667, 0.1667, 0.371], ["N", 0.3333, 0.5, 0.371], ["N", 0.5, 0.8333, 0.371], ["N", 0.5, 0.3333, 0.371], ["N", 0.6667, 0.6667, 0.371], ["N", 0.8333, 1.0, 0.371], ["N", 0.6667, 0.1667, 0.371], ["N", 0.8333, 0.5, 0.371], ["N", 0.0, 0.8333, 0.371], ["N", 1.0, 0.3333, 0.371], ["H", 0.3333, 1.0, 0.3488], ["H", 0.1667, 0.1667, 0.3488], ["H", 0.3333, 0.5, 0.3488], ["H", 0.5, 0.8333, 0.3488], ["H", 0.6667, 0.6667, 0.3488], ["H", 0.6667, 0.1667, 0.3488], ["H", 0.8333, 0.5, 0.3488], ["H", 0.0, 0.8333, 0.3488], ["H", 1.0, 0.3333, 0.3488], ["Ga", 0.0029, 0.496, 0.9978], ["Ga", 0.1635, 0.827, 0.9979], ["Ga", 0.0041, 0.9976, 0.0016], ["Ga", 0.1699, 0.3299, 0.9998], ["Ga", 0.3276, 0.6561, 0.997], ["Ga", 0.3337, 0.1633, 0.003], ["Ga", 0.5094, 0.4991, 0.9984], ["Ga", 0.6704, 0.8361, 0.001], ["Ga", 0.498, 0.9936, 0.9969], ["Ga", 0.6713, 0.3288, 0.0034], ["Ga", 0.837, 0.6685, 0.0001], ["Ga", 0.8353, 0.1604, 0.0045], ["N", 0.165, 0.6616, 0.0132], ["N", 0.3339, 0.9949, 0.0128], ["N", 0.1686, 0.1659, 0.0152], ["N", 0.3401, 0.4949, 0.0126], ["N", 0.4958, 0.8268, 0.012], ["N", 0.5049, 0.3321, 0.0146], ["N", 0.6682, 0.6669, 0.0134], ["N", 0.8393, 0.998, 0.0161], ["N", 0.6644, 0.1578, 0.0148], ["N", 0.8381, 0.4997, 0.013], ["N", 0.001, 0.8314, 0.0151], ["N", 0.0035, 0.3316, 0.0142], ["Ga", 0.1664, 0.6662, 0.0556], ["Ga", 0.3332, 0.9979, 0.0558], ["Ga", 0.1663, 0.1669, 0.0572], ["Ga", 0.3348, 0.4999, 0.0556], ["Ga", 0.4983, 0.8321, 0.0553], ["Ga", 0.5004, 0.3341, 0.057], ["Ga", 0.6667, 0.6665, 0.0562], ["Ga", 0.8344, 0.9992, 0.0578], ["Ga", 0.6649, 0.1642, 0.0571], ["Ga", 0.8356, 0.5012, 0.0562], ["Ga", 0.0006, 0.8331, 0.0567], ["Ga", 0.0016, 0.3345, 0.0567], ["N", 0.0, 0.5, 0.0705], ["N", 0.1667, 0.8333, 0.0705], ["N", 0.0, 0.0, 0.0705], ["N", 0.1667, 0.3333, 0.0705], ["N", 0.3333, 0.6667, 0.0705], ["N", 0.3333, 0.1667, 0.0705], ["N", 0.5, 0.5, 0.0705], ["N", 0.6667, 0.8333, 0.0705], ["N", 0.5, 0.0, 0.0705], ["N", 0.6667, 0.3333, 0.0705], ["N", 0.8333, 0.6667, 0.0705], ["N", 0.8333, 0.1667, 0.0705], ["Ga", 0.0, 0.5, 0.1132], ["Ga", 0.1667, 0.8333, 0.1132], ["Ga", 0.0, 0.0, 0.1132], ["Ga", 0.1667, 0.3333, 0.1132], ["Ga", 0.3333, 0.6667, 0.1132], ["Ga", 0.3333, 0.1667, 0.1132], ["Ga", 0.5, 0.5, 0.1132], ["Ga", 0.6667, 0.8333, 0.1132], ["Ga", 0.5, 0.0, 0.1132], ["Ga", 0.6667, 0.3333, 0.1132], ["Ga", 0.8333, 0.6667, 0.1132], ["Ga", 0.8333, 0.1667, 0.1132], ["N", 0.1667, 0.6667, 0.1271], ["N", 0.3333, 1.0, 0.1271], ["N", 0.1667, 0.1667, 0.1271], ["N", 0.3333, 0.5, 0.1271], ["N", 0.5, 0.8333, 0.1271], ["N", 0.5, 0.3333, 0.1271], ["N", 0.6667, 0.6667, 0.1271], ["N", 0.8333, 1.0, 0.1271], ["N", 0.6667, 0.1667, 0.1271], ["N", 0.8333, 0.5, 0.1271], ["N", 0.0, 0.8333, 0.1271], ["N", 1.0, 0.3333, 0.1271], ["Ga", 0.1667, 0.6667, 0.1697], ["Ga", 0.3333, 1.0, 0.1697], ["Ga", 0.1667, 0.1667, 0.1697], ["Ga", 0.3333, 0.5, 0.1697], ["Ga", 0.5, 0.8333, 0.1697], ["Ga", 0.5, 0.3333, 0.1697], ["Ga", 0.6667, 0.6667, 0.1697], ["Ga", 0.8333, 1.0, 0.1697], ["Ga", 0.6667, 0.1667, 0.1697], ["Ga", 0.8333, 0.5, 0.1697], ["Ga", 0.0, 0.8333, 0.1697], ["Ga", 1.0, 0.3333, 0.1697], ["N", 0.0, 0.5, 0.1837], ["N", 0.1667, 0.8333, 0.1837], ["N", 0.0, 0.0, 0.1837], ["N", 0.1667, 0.3333, 0.1837], ["N", 0.3333, 0.6667, 0.1837], ["N", 0.3333, 0.1667, 0.1837], ["N", 0.5, 0.5, 0.1837], ["N", 0.6667, 0.8333, 0.1837], ["N", 0.5, 0.0, 0.1837], ["N", 0.6667, 0.3333, 0.1837], ["N", 0.8333, 0.6667, 0.1837], ["N", 0.8333, 0.1667, 0.1837], ["Ga", 0.0, 0.5, 0.2263], ["Ga", 0.1667, 0.8333, 0.2263], ["Ga", 0.0, 0.0, 0.2263], ["Ga", 0.1667, 0.3333, 0.2263], ["Ga", 0.3333, 0.6667, 0.2263], ["Ga", 0.3333, 0.1667, 0.2263], ["Ga", 0.5, 0.5, 0.2263], ["Ga", 0.6667, 0.8333, 0.2263], ["Ga", 0.5, 0.0, 0.2263], ["Ga", 0.6667, 0.3333, 0.2263], ["Ga", 0.8333, 0.6667, 0.2263], ["Ga", 0.8333, 0.1667, 0.2263], ["N", 0.1667, 0.6667, 0.2403], ["N", 0.3333, 1.0, 0.2403], ["N", 0.1667, 0.1667, 0.2403], ["N", 0.3333, 0.5, 0.2403], ["N", 0.5, 0.8333, 0.2403], ["N", 0.5, 0.3333, 0.2403], ["N", 0.6667, 0.6667, 0.2403], ["N", 0.8333, 1.0, 0.2403], ["N", 0.6667, 0.1667, 0.2403], ["N", 0.8333, 0.5, 0.2403], ["N", 0.0, 0.8333, 0.2403], ["N", 1.0, 0.3333, 0.2403], ["H", 0.3333, 1.0, 0.2625], ["H", 0.1667, 0.1667, 0.2625], ["H", 0.3333, 0.5, 0.2625], ["H", 0.5, 0.8333, 0.2625], ["H", 0.6667, 0.6667, 0.2625], ["H", 0.6667, 0.1667, 0.2625], ["H", 0.8333, 0.5, 0.2625], ["H", 0.0, 0.8333, 0.2625], ["H", 1.0, 0.3333, 0.2625], ["B", 0.6844, 0.8947, 0.7215], ["O", 0.1277, 0.8108, 0.9599], ["Al", 0.4177, 0.5903, 0.8203], ["O", 0.5356, 0.664, 0.8476], ["B", 0.153, 0.8312, 0.7905], ["Al", 0.0868, 0.9845, 0.6754], ["O", 0.8621, 0.2411, 0.7458], ["O", 0.2421, 0.8095, 0.734], ["O", 0.9778, 0.4781, 0.8785], ["O", 0.4466, 0.4331, 0.6471], ["O", 0.584, 0.535, 0.7427], ["O", 0.3966, 0.2415, 0.8488], ["O", 0.7387, 0.4537, 0.7876], ["Al", 0.0297, 0.1901, 0.6712], ["O", 0.6732, 0.3583, 0.6472], ["O", 0.3015, 0.3713, 0.7586], ["Al", 0.9304, 0.9009, 0.7323], ["O", 0.5295, 0.155, 0.8239], ["O", 0.7073, 0.952, 0.8157], ["Al", 0.8851, 0.558, 0.8095], ["O", 0.8867, 0.6375, 0.8427], ["Al", 0.7071, 0.6065, 0.9342], ["O", 0.7486, 0.9258, 0.8739], ["Al", 0.8688, 0.3366, 0.8519], ["O", 0.2958, 0.1428, 0.7375], ["Al", 0.1441, 0.4542, 0.9426], ["O", 0.3313, 0.41, 0.7024], ["O", 0.0808, 0.3738, 0.7876], ["B", 0.4607, 0.9697, 0.929], ["O", 0.3017, 0.6435, 0.8121], ["O", 0.8122, 0.1417, 0.9635], ["O", 0.5085, 0.995, 0.9567], ["B", 0.0719, 0.4267, 0.8805], ["O", 0.0395, 0.0089, 0.9615], ["O", 0.1268, 0.9126, 0.7703], ["O", 0.6573, 0.7026, 0.9146], ["O", 0.3416, 0.9631, 0.9184], ["O", 0.7521, 0.1557, 0.8575], ["O", 0.7487, 0.2309, 0.9118], ["O", 0.3027, 0.8089, 0.6566], ["O", 0.057, 0.8943, 0.7092], ["O", 0.7021, 0.2228, 0.6923], ["O", 0.5314, 0.6057, 0.7897], ["Al", 0.3979, 0.8974, 0.8754], ["Al", 0.3415, 0.108, 0.9011], ["O", 0.0633, 0.6921, 0.7984], ["O", 0.9214, 0.194, 0.6988], ["Al", 0.1989, 0.4526, 0.7597], ["O", 0.9736, 0.4272, 0.9577], ["O", 0.9862, 0.0324, 0.6514], ["Al", 0.1773, 0.1652, 0.9451], ["O", 0.5631, 0.4831, 0.9586], ["B", 0.9624, 0.2546, 0.7252], ["Al", 0.8066, 0.2864, 0.9471], ["Al", 0.3538, 0.9899, 0.664], ["O", 0.6667, 0.3062, 0.9623], ["Al", 0.0605, 0.0225, 0.7843], ["B", 0.7756, 0.0121, 0.9499], ["O", 0.5361, 0.9538, 0.9052], ["Al", 0.6741, 0.045, 0.6703], ["O", 0.5285, 0.0322, 0.6508], ["Al", 0.6248, 0.8376, 0.8468], ["O", 0.2431, 0.763, 0.863], ["O", 0.7073, 0.1767, 0.7925], ["O", 0.8428, 0.6966, 0.9605], ["O", 0.7946, 0.8867, 0.7062], ["Al", 0.5118, 0.3254, 0.6611], ["Al", 0.8609, 0.5546, 0.8748], ["B", 0.8502, 0.0146, 0.8113], ["Al", 0.3209, 0.46, 0.6671], ["O", 0.5782, 0.1988, 0.7468], ["O", 0.7145, 0.8892, 0.9633], ["Al", 0.6713, 0.3292, 0.8981], ["O", 0.3037, 0.4067, 0.8227], ["O", 0.2724, 0.8938, 0.806], ["Al", 0.6131, 0.2743, 0.7882], ["Al", 0.4721, 0.4448, 0.7715], ["O", 0.8378, 0.7731, 0.7568], ["Al", 0.2034, 0.237, 0.7284], ["O", 0.4108, 0.0653, 0.8695], ["O", 0.1392, 0.1497, 0.6928], ["O", 0.0541, 0.3436, 0.8557], ["O", 0.9424, 0.8406, 0.91], ["O", 0.6747, 0.8881, 0.6536], ["B", 0.3097, 0.7081, 0.6712], ["Al", 0.725, 0.7773, 0.6728], ["B", 0.268, 0.7064, 0.728], ["O", 0.764, 0.51, 0.9104], ["Al", 0.2326, 0.7384, 0.8254], ["O", 0.7309, 0.3766, 0.8633], ["O", 0.5262, 0.3431, 0.6989], ["Al", 0.1125, 0.2996, 0.8201], ["O", 0.2622, 0.6175, 0.7485], ["O", 0.8121, 0.0221, 0.9212], ["O", 0.6506, 0.9919, 0.7099], ["O", 0.8207, 0.1803, 0.649], ["O", 0.3422, 0.2016, 0.9632], ["O", 0.9072, 0.4073, 0.817], ["Al", 0.3369, 0.2695, 0.8168], ["Al", 0.7961, 0.8571, 0.9035], ["Al", 0.8059, 0.3305, 0.6637], ["O", 0.0306, 0.0709, 0.7489], ["O", 0.9092, 0.9382, 0.8055], ["O", 0.6254, 0.8246, 0.7454], ["O", 0.9608, 0.4716, 0.6528], ["O", 0.1536, 0.3056, 0.9585], ["O", 0.504, 0.26, 0.9131], ["Al", 0.6369, 0.0709, 0.8257], ["O", 0.1553, 0.3363, 0.651], ["Al", 0.6949, 0.1622, 0.7278], ["O", 0.3841, 0.1626, 0.6488], ["Al", 0.8924, 0.2819, 0.7892], ["B", 0.4478, 0.1552, 0.8459], ["Al", 0.5129, 0.4954, 0.7085], ["Al", 0.2152, 0.9489, 0.7313], ["Al", 0.4559, 0.1899, 0.7207], ["O", 0.1374, 0.432, 0.9053], ["O", 0.4625, 0.3019, 0.7896], ["O", 0.2103, 0.1379, 0.9104], ["O", 0.0997, 0.3329, 0.7306], ["Al", 0.7202, 0.061, 0.8917], ["O", 0.3673, 0.0317, 0.7009], ["O", 0.3013, 0.6791, 0.6996], ["Al", 0.5124, 0.3089, 0.9496], ["O", 0.1619, 0.1619, 0.8081], ["O", 0.1701, 0.9286, 0.6508], ["O", 0.2702, 0.5972, 0.9606], ["Al", 0.0029, 0.8408, 0.9445], ["O", 0.5795, 0.6353, 0.686], ["O", 0.9241, 0.1608, 0.8118], ["O", 0.8309, 0.7391, 0.6514], ["O", 0.5196, 0.9191, 0.8476], ["Al", 0.6627, 0.7019, 0.7622], ["O", 0.3316, 0.617, 0.6525]]}, "definitions": "The barrier for holes is the channel's valence edge less the insulator's, and that for electrons is the insulator's conduction edge less the channel's. By our own rule, the glass's valence edge passes over one filled level for every 20 anions, which in oxides usually puts it 0.2 to 0.7 eV under the highest, and with nitrogen can put it further. Its conduction edge passes over up to as many empty levels that are spread over fewer than ten atoms.", "run_times": ["r²SCAN and HSE06 on the channel's crystal (4 atoms): 11 s on 16 vCPUs (Intel Xeon).", "melt, quench and vibrations of the glass with PET-MAD, 6 runs (125 atoms): 2,218 to 2,417 s each on 4 vCPUs (AMD EPYC).", "r²SCAN relaxation of the glass in the DFT code, 6 runs (125 atoms): 104 to 280 s each on 16 vCPUs (AMD EPYC).", "levels of the glass in the DFT code, once with HSE06 and twice with dielectric-dependent PBE0, 6 runs (125 atoms): 142 to 406 s each on 16 vCPUs (AMD EPYC, Intel Xeon).", "melt and quench of the insulator on the channel with PET-MAD, 10 runs (302 atoms): 842 to 2,410 s each on 16 vCPUs (AMD EPYC, Intel Xeon).", "r²SCAN relaxation of the stack in the DFT code, 10 runs (392 atoms): 344 to 1,268 s each on 16 vCPUs (AMD EPYC, Intel Xeon)."]}